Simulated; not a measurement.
{"formula": "Rh3Zn2", "space_group": "P4/mmm", "property": "orbital make-up of the electronic states", "method": {"name": "r²SCAN, with Löwdin's projections of the states", "program": "our DFT code", "known_error": "In our tests on 61 crystals, our DFT code and VASP agreed within 0.05 eV on a centre and 1 point on a share nine times in ten, but another choice of orbitals often changes a share by 10 to 60% of itself, and typically moves a centre by 0.1 eV, or by 0.3 for an early metal's d and 0.7 for a metal's p."}, "notes": ["Our DFT code projects the states on free atoms' orbitals, made orthogonal by Löwdin's method, and our own script averages over energy, so counts and shares are approximate.", "A shell's centre is the mean energy of the middle 80% of its filled states, over all its element's atoms, and its marks are the means around their 10% and 90% points. Its count includes its share of the bonds, so a formally empty shell has one too.", "In our tests against measurement (in arXiv:1505.05245 and arXiv:2007.11150), r²SCAN put the d states of Zn and Cd 1.6 to 3.2 eV too high.", "Energies are from the Fermi level, and states are counted down to −12 eV, or −17 for Zn 3d. A shell may have gaps between its marks, so its centre is a mean and needn't be a level. Weight in a distant band can pull a mark far out, and the centre too.", "Densities of states are of both spins, and are converged to about 5%, except beside narrow peaks and in dips. Those at the Fermi level are averaged over about 0.1 eV, so beside a steep edge they take in its tail.", "The rest of the states lies in shells that aren't named, such as most elements' outer s, or in no orbital, as between the atoms. Most metals' empty p shells aren't projected on, so their neighbours' counts and shares take in part of that weight."], "values": {"filled_shells": {"Rh 4d": {"electrons_per_atom": 8.5, "centre_eV": -2.34, "lower_mark_eV": -5.0, "upper_mark_eV": -0.5}, "Zn 3d": {"electrons_per_atom": 10.0, "centre_eV": -6.88, "lower_mark_eV": -7.3, "upper_mark_eV": -5.8}}, "states_at_the_fermi_level_per_eV_per_atom": 0.63, "mean_states_per_eV_per_atom_in_ranges_from_the_fermi_level": {"−1.5 to 0 eV": 1.23, "−0.3 to 0 eV": 0.81, "0 to 0.3 eV": 0.8, "0 to 1.5 eV": 0.46}, "shares_at_the_fermi_level_percent": {"Rh 4d": 87, "Zn 3d": 1, "the rest": 12}, "states_at_the_fermi_level_per_eV_per_atom_of_its_element": {"Rh 4d": 0.91, "Zn 3d": 0.02}}, "structure": {"cell": {"a": 2.91, "c": 15.835}, "sites": [["Rh", "1a", 0, 0, 0], ["Rh", "1d", 0.5, 0.5, 0.5], ["Rh", "2g", 0, 0, 0.1942], ["Rh", "2g", 0, 0, 0.3917], ["Zn", "2h", 0.5, 0.5, 0.0971], ["Zn", "2h", 0.5, 0.5, 0.2913]], "relaxed_in": "r²SCAN", "starting_structure": "a calculated one from the Alexandria database"}, "ground_state": {"method": "r²SCAN", "program": "our DFT code", "energy_above_hull_meV_per_atom": 51, "magnetic_order": "none"}, "notes_on_the_results": {"notes": ["Within 1.5 eV of the Fermi level the density of states, per eV and atom and averaged over about 0.1 eV, is highest (1.57) at −0.65 eV. Within 1.5 eV of the Fermi level it is lowest (0.23) at +1.45 eV."]}, "run_times": {"this_property": ["Our DFT code, r²SCAN single point with density of states (10 atoms, 432 k-points, 2,420-point k-mesh for the density of states): 24 s on 16 vCPUs (Intel Xeon)."]}}